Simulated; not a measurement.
{"formula": "K2Mn(SO4)2·2H2O", "space_group": "P-1", "property": "relaxed structure and ground state", "method": {"name": "BEEF-vdW", "program": "VASP 6.6.1", "in_general": "The crystal is relaxed with density functional theory in VASP, a plane-wave PAW code, using BEEF-vdW, a nonlocal van der Waals functional that was trained on molecules, solids and surfaces, with spin. DFT starts from a learned potential's guess (PET-MAD or PET-OMat) where that lies near the starting structure, and from the starting structure too where the guess goes far. A few collinear magnetic orders are tried wherever a moment survives, and the relaxation keeps the starting symmetry unless such an order lowers it. All this is at 0 K, for perfectly ordered crystals, without zero-point energy, spin–orbit coupling or a Hubbard U. VASP gives the energies, forces and stresses, and our own optimiser moves the atoms and the cell, with the stress corrected for the finite cutoff."}, "structure": {"cell": {"a": 6.744, "b": 7.514, "c": 10.87, "alpha": 73.57, "beta": 73.56, "gamma": 70.87}, "sites": [["K", "2i", 0.2172, 0.249, 0.1021], ["K", "2i", 0.2573, 0.7313, 0.4304], ["Mn", "2i", 0.2477, 0.0277, 0.7486], ["H", "2i", 0.1731, 0.4157, 0.7308], ["H", "2i", 0.2553, 0.6638, 0.861], ["H", "2i", 0.3682, 0.6762, 0.7114], ["H", "2i", 0.3745, 0.3204, 0.7964], ["S", "2i", 0.2493, 0.7792, 0.0742], ["S", "2i", 0.2726, 0.2239, 0.4158], ["O", "2i", 0.0857, 0.3572, 0.363], ["O", "2i", 0.1036, 0.8781, 0.1828], ["O", "2i", 0.1419, 0.6603, 0.0413], ["O", "2i", 0.194, 0.1073, 0.5478], ["O", "2i", 0.2348, 0.726, 0.7719], ["O", "2i", 0.3002, 0.3082, 0.7348], ["O", "2i", 0.3029, 0.9317, 0.9561], ["O", "2i", 0.3972, 0.0853, 0.3255], ["O", "2i", 0.4161, 0.3301, 0.427], ["O", "2i", 0.4507, 0.658, 0.1176]], "relaxed_in": "BEEF-vdW", "starting_structure": "a measured one from the Crystallography Open Database", "before_relaxation": {"space_group": "P-1", "cell": {"a": 6.574, "b": 7.332, "c": 10.7, "alpha": 72.89, "beta": 73.91, "gamma": 69.77}, "sites": [["K", "2i", 0.2094, 0.2512, 0.0997], ["K", "2i", 0.265, 0.734, 0.4267], ["Mn", "2i", 0.2475, 0.0274, 0.7495], ["H", "2i", 0.181, 0.409, 0.7205], ["H", "2i", 0.271, 0.668, 0.841], ["H", "2i", 0.335, 0.685, 0.718], ["H", "2i", 0.337, 0.327, 0.7836], ["S", "2i", 0.254, 0.7761, 0.0755], ["S", "2i", 0.2665, 0.2269, 0.4162], ["O", "2i", 0.0743, 0.3671, 0.363], ["O", "2i", 0.1087, 0.8808, 0.1824], ["O", "2i", 0.1417, 0.6583, 0.0441], ["O", "2i", 0.1894, 0.1053, 0.5476], ["O", "2i", 0.238, 0.7229, 0.7717], ["O", "2i", 0.2877, 0.3141, 0.7306], ["O", "2i", 0.3091, 0.9291, 0.9554], ["O", "2i", 0.3931, 0.089, 0.3244], ["O", "2i", 0.412, 0.3316, 0.4296], ["O", "2i", 0.4595, 0.6484, 0.1208]]}}, "values": {"volume_Å3_per_atom": 12.84, "density_g_per_cm3": 2.46, "formation_energy_eV_per_atom": -1.475, "band_gap_eV": 3.09, "least_direct_gap_eV": 3.09, "magnetic_order": "antiferromagnetic", "net_spin_moment_μB_per_formula_unit": 0.0, "largest_atomic_spin_moment_μB": 4.27}, "measured": ["Measured at an unlisted temperature: a = 6.574 Å, b = 7.332 Å, c = 10.700 Å, α = 72.89°, β = 73.91° and γ = 69.77° (Zeitschrift für Kristallographie 217, 242, 2002; COD 8103745). The relaxed volume is 7.6% larger. In the measured cell, the relaxed fractional coordinates put every atom but H within 0.10 Å of its measured place, and every H within 0.30 Å. A measured place of H is often rough, above all where it was found with X-rays, which hardly see H and put it too near the atom that it is bonded to."], "notes_on_the_results": {"notes": ["Relaxed K₂Mn(SO₄)₂·2H₂O: space group P-1, 38 atoms in the primitive cell, 12.84 Å³ per atom, 2.46 g/cm³", "Neighbours: K1 has 9 O at 2.81 to 3.04 Å. K2 has 8 O at 2.84 to 3.28 Å [1 more O at 3.41 Å]. Mn has 6 O at 2.20 to 2.26 Å [MnO₆ octahedron, angles 85 to 95°]. H1 has 1 O at 0.97 Å, and faces 1 O at 2.25 Å (O–H···O 156°). H2, H3 and H4 have 1 O at 0.98 Å, and face 1 O at 1.77 to 1.89 Å (O–H···O 146 to 169°). S1 and S2 have 4 O at 1.48 to 1.51 Å. O1, O3 and O9 have 1 S at 1.48 to 1.49 Å and 2 K at 2.84 to 3.04 Å. O2, O7 and O8 have 1 S at 1.51 Å, 1 Mn at 2.21 to 2.26 Å (S–O–Mn 131 to 136°) and 2 K at 2.81 to 3.04 Å. O4 has 1 S at 1.51 Å, 1 Mn at 2.20 Å (S–O–Mn 139°) and 2 K at 2.85 and 3.28 Å. O5 and O6 have 2 H at 0.97 to 0.98 Å (107 to 108° apart), 1 Mn at 2.21 to 2.24 Å and 1 K at 2.93 to 2.98 Å. O10 has 1 S at 1.48 Å and 1 K at 2.87 Å. The shortest K–S distance is 3.44 Å.", "DFT ends in this structure both from the starting structure and from a learned potential's guess.", "Formation energy: −1.475 eV per atom, from bcc K (space group Im-3m), α-Mn (space group I-43m, taken as ferrimagnetic, unlike the real metal), H₂ molecules, orthorhombic S₈ (space group Fddd) and O₂ molecules.", "Magnetism: antiferromagnetic, with no net moment. Spins are opposed in all of the Mn–Mn pairs at 5.52 Å and in all at 5.56 Å. The spins form alternating (001) layers, 5.1 Å apart. The moments within atomic spheres, whose radii are about 0.4 of each atom's shortest bond and so grow with it, are Mn ±4.27 μB.", "This is the lowest state found from 11 collinear starts. On the structure relaxed from parallel spins, rougher runs with fewer k-points give the states these energies in meV per Mn, by the share of Mn–Mn pairs that are opposed: all at 5.52 Å, all at 5.56 Å, all at 6.74 Å and none at 7.51 Å, −9.8; none at 5.52 Å, all at 5.56 Å, all at 6.74 Å and none at 7.51 Å, −6.9; all at 5.52 Å, all at 5.56 Å, all at 6.74 Å and all at 7.51 Å, −6.7; all at 5.52 Å, none at 5.56 Å, all at 6.74 Å and none at 7.51 Å, −6.7; this order (all at 5.52 Å, all at 5.56 Å, none at 6.74 Å and none at 7.51 Å), −3.5; parallel, 0. With the full k-points, and relaxed only where that promised a gain, this state lies 3.5 meV per Mn below parallel spins. Relaxing this order promised next to no gain, so its structure is the one to which the parallel start relaxed. The order that is lowest in the list ends 0.1 meV per Mn above this one. The list leaves out further states, from −4.4 up.", "Band gap (BEEF-vdW): 3.09 eV, direct, at the zone-boundary point k = (0.5, 0.5, 0). The conduction bands are as low at the zone-boundary point k = (0.5, 0.5, 0.5), to within 0.01 eV. Here k is in the reciprocal axes of the conventional cell."]}, "run_times": {"this_calculation": ["The learned potential PET-OMat, first guess at the structure, which DFT may not use (38 atoms): 15 s on 4 vCPUs (Intel Xeon).", "VASP, BEEF-vdW single point, 24 runs (spin-polarised): from 2.0 min (38 atoms, 12 k-points, light settings) to 96 min (76 atoms, 36 k-points) on 32 vCPUs, summing to 5.7 h.", "The learned potential PET-OMat, finite-difference Hessian to precondition DFT's relaxation, 2 runs (38 atoms): 22 to 23 s each on 4 vCPUs (AMD EPYC).", "VASP, BEEF-vdW relaxation, 2 runs (38 atoms, 12 k-points, spin-polarised): 22 min (8 steps) and 1.8 h (25 steps) on 32 vCPUs.", "VASP, BEEF-vdW single point with band energies (38 atoms, 64 k-points, bands at 106 k-points, spin-polarised): 54 min on 32 vCPUs (AMD EPYC).", "Together these used 282 vCPU-hours."]}}